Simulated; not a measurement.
{"formula": "Sr2PtAu", "space_group": "P2_1/m", "property": "orbital make-up of the electronic states", "method": {"name": "r²SCAN, with Löwdin's projections of the states", "program": "our DFT code", "known_error": "In our tests on 61 crystals, our DFT code and VASP agreed within 0.05 eV on a centre and 1 point on a share nine times in ten, but another choice of orbitals often changes a share by 10 to 60% of itself, and typically moves a centre by 0.1 eV, or by 0.3 for an early metal's d and 0.7 for a metal's p."}, "notes": ["Our DFT code projects the states on free atoms' orbitals, made orthogonal by Löwdin's method, and our own script averages over energy, so counts and shares are approximate.", "A shell's centre is the mean energy of the middle 80% of its filled states, over all its element's atoms, and its marks are the means around their 10% and 90% points. Its count includes its share of the bonds, so a formally empty shell has one too.", "Energies are from the Fermi level, and states are counted down to −12 eV. A shell may have gaps between its marks, so its centre is a mean and needn't be a level. Weight in a distant band can pull a mark far out, and the centre too.", "Densities of states are of both spins, and are converged to about 5%, except beside narrow peaks and in dips. Those at the Fermi level are averaged over about 0.1 eV, so beside a steep edge they take in its tail.", "The empty d shell of Sr is projected on for the shares, and not for the counts.", "The d shell of Sr is wide enough to take in part of the neighbours' states, so its weight at the Fermi level can be too high.", "These states are calculated without spin–orbit coupling, which would split Au 5d and Pt 5d."], "caution": "Some of these results are doubtful; see the notes after them.", "values": {"filled_shells": {"Pt 5d": {"electrons_per_atom": 9.5, "centre_eV": -2.56, "lower_mark_eV": -3.9, "upper_mark_eV": -2.0}, "Au 5d": {"electrons_per_atom": 9.8, "centre_eV": -4.82, "lower_mark_eV": -5.2, "upper_mark_eV": -3.7}}, "states_at_the_fermi_level_per_eV_per_atom": 0.38, "mean_states_per_eV_per_atom_in_ranges_from_the_fermi_level": {"−1.5 to 0 eV": 0.18, "−0.3 to 0 eV": 0.32, "0 to 0.3 eV": 0.41, "0 to 1.5 eV": 0.67}, "shares_at_the_fermi_level_percent": {"Sr 4d": 49, "Pt 5d": 7, "Au 5d": 2, "the rest": 42}, "states_at_the_fermi_level_per_eV_per_atom_of_its_element": {"Sr 4d": 0.37, "Pt 5d": 0.11, "Au 5d": 0.031}}, "structure": {"cell": {"a": 6.099, "b": 4.587, "c": 8.485, "beta": 110.61}, "sites": [["Sr", "2e", 0.216, 0.25, 0.4351], ["Sr", "2e", 0.2272, 0.25, 0.9252], ["Pt", "2e", 0.6463, 0.25, 0.2871], ["Au", "2e", 0.6567, 0.25, 0.7879]], "relaxed_in": "r²SCAN", "starting_structure": "a calculated one from the Alexandria database"}, "ground_state": {"method": "r²SCAN", "program": "our DFT code", "energy_above_hull_meV_per_atom": 0, "magnetic_order": "none"}, "notes_on_the_results": {"notes": ["Within 1.5 eV of the Fermi level the density of states, per eV and atom and averaged over about 0.1 eV, is highest (1.05) at +1.35 eV. Within 1.5 eV of the Fermi level it is lowest (0.026) at −1.30 eV.", "The rest of the states lies in shells that aren't named, such as most elements' outer s, or in no orbital, as between the atoms. At the Fermi level it is so large that the named shells are a poor description. Most metals' empty p shells aren't projected on, so their neighbours' counts and shares take in part of that weight."]}, "run_times": {"this_property": ["Our DFT code, r²SCAN single point with density of states, 2 runs (8 atoms, 240 k-points, 1,512-point k-mesh for the density of states): 35 to 37 s each on 16 vCPUs (AMD EPYC).", "Of these, the runs added for the analysis of the shells (methods run: r²SCAN) used 9.3 vCPU-minutes.", "Of these, the runs added for the analysis of the Fermi level (methods run: r²SCAN) used 9.9 vCPU-minutes.", "A calculation may also rest on runs that weren't added for it."]}}